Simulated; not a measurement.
{"formula": "Sc4BiSbTe2", "space_group": "P2/m", "property": "plasma frequency and Fermi velocity", "method": {"name": "r²SCAN+rVV10", "program": "The DFT code and BoltzTraP2 26.3.1", "known_error": "In our tests on 28 metals, its plasma frequencies missed the measured ones by 13% in the median and were mostly too high, most of all in the magnets Fe and FeSn, at 1.7 and 2.6 times the measured."}, "notes": ["BoltzTraP2 interpolated the bands from 2038 irreducible k-points. The sums over the Fermi surface are at 300 K, without spin–orbit coupling. The plasma frequency is Drude's, unscreened. All electrons are taken to have one mean free path λ, which isn't calculated. Correlations that make electrons heavier are left out."], "values": {"plasma_frequency_eV": 3.88, "rms_fermi_velocity_1e5_m_per_s": 5.24, "resistivity_times_mean_free_path_1e-16_ohm_m2": 18.0, "lowest_plasma_frequency_eV": 3.79, "highest_plasma_frequency_eV": 3.97, "resistivity_times_mean_free_path_along_best_axis_1e-16_ohm_m2": 17.4, "resistivity_times_mean_free_path_along_worst_axis_1e-16_ohm_m2": 18.4}, "structure": {"cell": {"a": 7.216, "b": 4.165, "c": 7.226, "beta": 109.43}, "sites": [["Sc", "2m", 0.2404, 0, 0.7415], ["Sc", "2n", 0.2442, 0.5, 0.2534], ["Bi", "1a", 0, 0, 0], ["Sb", "1f", 0, 0.5, 0.5], ["Te", "1e", 0.5, 0.5, 0], ["Te", "1g", 0.5, 0, 0.5]], "relaxed_in": "r²SCAN+rVV10", "starting_structure": "a calculated one from the Alexandria database"}, "ground_state": {"method": "r²SCAN+rVV10", "program": "dft", "energy_above_hull_meV_per_atom": 38, "magnetic_order": "none"}, "notes_on_the_results": {"notes": ["The plasma frequency is 3.97 eV at 9° from a, 3.88 along b and 3.79 at 9° from the normal to the ab plane, with a root mean square of 3.88. On their own k-mesh, these sums have 0.54 states per eV and atom at the Fermi level.", "The resistivity times λ is 17.4 × 10⁻¹⁶ Ω m² at 3° from a, 18.2 along b and 18.4 at 3° from the normal to the ab plane, with a harmonic mean of 18.0."]}, "run_times": {"this_property": ["r²SCAN+rVV10 single point with band energies, 7 runs (8 atoms, 240 k-points): from 10 s (bands at 104 k-points) to 48 s (bands at 2,038 k-points) on 16 vCPUs (AMD EPYC), summing to 2.5 min.", "BoltzTraP2, band interpolation and Boltzmann transport, 4 runs (8 atoms, 6 bands): from 3 s (104 irreducible k-points) to 15 s (2,038 irreducible k-points) on 4 vCPUs (Intel Xeon), summing to 26 s.", "Together these used 41 vCPU-minutes."]}}